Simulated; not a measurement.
{"material": "amorphous SiO₂/largely crystalline HfO₂ with an oxide layer of Pa, at 3.6×10¹⁴ cations/cm²", "family": "thinner and thicker dipole layers between amorphous silica and largely crystalline hafnia", "design": {"dopant": "Pa", "codopant": null, "share": 50, "cations": 4}, "added_cations_1e14_per_cm2": {"Pa": 3.63}, "method": "Learned potentials made this structure. NEP89 quenched the two films, and PET-MAD relaxed them, and then, with every mass set to 25 u, melted the middle of the stack at 5000 K, held it at 3200 K for 4.5 ps, cooled it to 1400 K in 9 ps and then to 100 K, and relaxed it. r²SCAN at 500 eV (PAW, Γ point, dipole correction) then relaxed it for up to 12 steps, towards 0.12 eV/Å. Atoms tagged 0 stayed where the potentials put them, and those tagged 2 moved as one body. The undoped stacks' and crystalline oxides' values were calculated beforehand in the DFT code, with the same PAW files. A threshold shift is the vacuum step of a blank, which is the same stack with a layer of HfO₂, less this stack's. The blank's layer has as many cations as this one. What HSE06 adds to the blank is taken from a blank with eight. No cell was tested for whether bonds still join the silica to the hafnia.", "check_against_measurements": "At this dose the method failed its check. With La, Al and Y, mean shifts from the blank were 0.165 V off, where predicting no shift gives 0.166, though the three came out in the measured order. From the stack with no layer, which wasn't the check's zero, they were 0.05 V off. The measured values were interpolated or scaled from other doses, and the other elements and quantities are unchecked at this one. No measured shift was compared for Pa.", "limits": "There is no silicon channel, gate metal or fixed charge, and the layer was put at the interface by hand. The potentials have no explicit long-range electrostatics. PET-MAD's energies favour large dipoles more than r²SCAN's do, so it probably exaggerates differences between layers. The slab's free faces can set its gap. The melt's height is fixed by an assumed volume for each oxide, which the added thickness mostly repeats.", "note": "This is one small glass. Its step scatters from glass to glass by 0.6 to 1.2 V, depending on the layer, so only the mean of many is a prediction. A state's shares are as the DFT code divides it among the atoms, and another division would give other shares.", "zero_of_the_shifts": "The blank only adds HfO₂ to HfO₂, which should shift nothing, yet its vacuum step lies 0.21 ± 0.05 V from that of the stack with no layer, for an unknown cause. So the zero of these shifts is unsure by about that much, and those from the blank were mostly more negative than the measured ones.", "threshold_shift_of_all_cells_V": {"mean": -0.233, "standard_error": 0.067, "cells": 126, "mean_from_the_stack_with_no_layer": -0.027}, "r2SCAN": {"vacuum_step_hafnia_less_silica_eV": -1.097, "slab_gap_eV": 2.772, "highest_filled_state_shares": {"O": 0.95, "Si": 0.0, "Hf": 0.05, "Pa": 0.0}, "lowest_empty_state_shares": {"O": 0.08, "Si": 0.0, "Hf": 0.0, "Pa": 0.92}, "threshold_shift_V": -1.378, "largest_force_left_eV_per_angstrom": 0.107, "dopants": {"Pa": {"effective_coordination_number": 4.82, "oxygen_bond_angstrom": 2.131, "share_of_its_oxygens_on_Si": 0.32, "share_of_its_oxygens_on_Hf": 0.68}}, "Si_O_Si_bridges": 42, "oxygens_on_one_Si": 12, "O_O_bonds": 0}, "structure_from_the_learned_potentials": {"cell_angstrom": [10.5, 10.5, 28.0], "elements": "O O O O O O Si Si Si O O O Si O Si Si Si Si O O O O O Si O O O Si O O Si O O O Si O O O Si O O Si O O O O O Si Si O Si O O O O O Si O O Si O Si O Si Si Si O O Si O O O O Hf Hf O Hf Hf O O Hf O O O Hf O O O O O O O Hf O Hf O O O O O Hf Hf O O O Hf Hf Hf O Hf O Hf O O O Hf O Hf O O O O O Hf O O O O O Hf O O Hf O Hf O O O Hf O O Hf Hf O Pa O Pa Pa O O O O O O O O Pa O", "tags": "11001100000011010001100001110101101101101100000100001011100001010101011112222112122221212122212121222122211211112112121221211112221211111111221211111111111111", "positions_angstrom": [[9.713, 4.247, 11.879], [1.549, 3.116, 11.599], [2.245, 6.961, 5.93], [9.739, 0.756, 5.144], [0.643, 9.37, 9.856], [7.388, 10.22, 9.898], [4.377, 3.445, 6.712], [8.325, 4.834, 6.492], [2.793, 5.748, 6.858], [3.972, 4.904, 6.079], [1.731, 2.239, 8.782], [9.006, 8.667, 5.471], [7.626, 9.963, 11.494], [1.31, 4.603, 13.46], [6.05, 4.673, 8.72], [6.316, 1.937, 12.973], [5.438, 9.182, 6.548], [8.047, 7.608, 6.268], [8.058, 1.578, 6.914], [3.213, 5.106, 10.49], [3.903, 7.656, 10.519], [2.16, 9.079, 7.681], [0.265, 2.458, 6.72], [9.608, 6.411, 8.503], [4.755, 3.789, 8.272], [6.759, 4.094, 10.067], [1.838, 0.425, 15.09], [0.132, 10.194, 11.147], [3.973, 8.956, 5.872], [7.707, 5.838, 11.926], [6.451, 1.424, 6.792], [6.893, 3.363, 12.496], [9.74, 5.911, 14.946], [10.213, 9.863, 7.351], [9.284, 5.789, 11.582], [0.122, 1.249, 10.637], [1.187, 9.284, 5.273], [5.519, 6.087, 9.295], [1.01, 9.986, 14.061], [9.506, 5.06, 7.604], [9.411, 6.043, 10.012], [0.339, 3.494, 12.738], [5.422, 9.258, 8.191], [1.712, 4.614, 7.33], [3.032, 2.526, 6.598], [6.487, 8.022, 6.142], [5.645, 2.652, 6.08], [3.927, 6.287, 9.645], [9.346, 2.083, 6.054], [3.34, 6.514, 8.171], [2.411, 8.58, 6.145], [6.914, 4.845, 7.339], [9.198, 9.675, 11.618], [8.411, 7.38, 7.877], [1.1, 10.135, 12.445], [1.578, 8.468, 14.357], [1.55, 1.975, 10.377], [0.404, 7.352, 8.274], [8.251, 6.157, 5.555], [1.647, 2.975, 7.352], [6.047, 0.08, 5.988], [4.044, 0.487, 11.62], [5.942, 1.275, 8.325], [6.623, 4.673, 11.612], [10.173, 9.781, 5.73], [5.937, 10.408, 9.196], [8.738, 3.546, 5.57], [4.948, 10.405, 10.434], [0.667, 8.96, 8.294], [4.036, 3.765, 14.069], [3.864, 9.767, 12.651], [1.966, 6.328, 15.697], [7.133, 7.758, 17.245], [2.098, 4.364, 21.324], [9.095, 4.358, 21.33], [0.346, 0.222, 21.032], [0.351, 6.947, 22.426], [2.145, 5.448, 17.48], [5.584, 4.084, 19.215], [7.349, 5.473, 21.045], [3.251, 4.669, 12.501], [7.349, 0.224, 21.039], [5.6, 5.803, 22.856], [0.33, 2.944, 20.841], [3.847, 1.694, 22.425], [5.262, 6.888, 19.25], [2.096, 0.554, 22.842], [7.702, 5.19, 18.203], [5.595, 2.992, 22.81], [2.075, 9.467, 19.154], [2.106, 8.247, 22.788], [3.865, 8.196, 20.837], [0.342, 1.695, 22.424], [0.005, 1.326, 17.217], [3.856, 6.949, 22.425], [6.227, 4.931, 15.975], [9.102, 8.244, 22.802], [5.028, 7.885, 14.451], [2.102, 5.807, 22.848], [2.09, 2.994, 22.791], [5.601, 9.609, 21.321], [0.448, 8.136, 18.725], [9.098, 0.549, 22.85], [3.851, 0.224, 21.03], [5.606, 8.245, 22.8], [7.288, 3.042, 18.592], [5.173, 3.375, 15.633], [5.601, 4.358, 21.333], [9.253, 3.58, 19.072], [1.783, 0.068, 17.102], [2.208, 6.93, 18.825], [3.937, 2.914, 18.653], [5.593, 0.549, 22.848], [7.812, 10.457, 16.181], [2.118, 4.092, 19.174], [7.345, 1.695, 22.432], [3.442, 9.301, 16.849], [9.097, 9.608, 21.323], [4.828, 1.732, 12.323], [9.104, 5.802, 22.854], [3.855, 2.945, 20.844], [8.27, 3.025, 16.579], [3.853, 5.471, 21.04], [3.355, 7.865, 15.462], [6.365, 2.009, 14.589], [4.076, 6.796, 17.019], [5.408, 9.627, 19.112], [9.089, 2.992, 22.808], [7.343, 2.942, 20.847], [2.099, 9.613, 21.317], [9.247, 9.246, 19.188], [0.348, 5.47, 21.039], [3.87, 8.204, 18.73], [9.933, 10.157, 14.437], [0.534, 2.749, 18.615], [7.711, 1.12, 18.649], [10.429, 6.39, 17.84], [0.508, 9.103, 17.027], [0.857, 6.556, 13.946], [2.968, 6.558, 13.132], [0.345, 8.195, 20.84], [7.354, 6.949, 22.432], [6.026, 6.17, 17.647], [7.355, 8.193, 20.842], [4.848, 7.818, 12.381], [10.222, 6.829, 12.346], [7.376, 9.654, 18.174], [9.183, 5.086, 16.728], [7.304, 0.749, 12.458], [2.382, 1.612, 18.35], [2.769, 1.054, 10.833], [6.752, 8.713, 12.001], [0.65, 4.009, 17.026], [3.628, 4.077, 17.033], [10.2, 2.486, 13.812], [5.242, 5.396, 12.108], [9.057, 1.31, 15.389], [5.454, 2.272, 17.448]]}, "structure_after_r2SCAN": {"cell_angstrom": [10.5, 10.5, 28.0], "elements": "O O O O O O Si Si Si O O O Si O Si Si Si Si O O O O O Si O O O Si O O Si O O O Si O O O Si O O Si O O O O O Si Si O Si O O O O O Si O O Si O Si O Si Si Si O O Si O O O O Hf Hf O Hf Hf O O Hf O O O Hf O O O O O O O Hf O Hf O O O O O Hf Hf O O O Hf Hf Hf O Hf O Hf O O O Hf O Hf O O O O O Hf O O O O O Hf O O Hf O Hf O O O Hf O O Hf Hf O Pa O Pa Pa O O O O O O O O Pa O", "tags": "11001100000011010001100001110101101101101100000100001011100001010101011112222112122221212122212121222122211211112112121221211112221211111111221211111111111111", "positions_angstrom": [[9.722, 4.242, 11.854], [1.569, 3.105, 11.593], [2.245, 6.961, 5.93], [9.739, 0.756, 5.144], [0.678, 9.372, 9.849], [7.42, 10.205, 9.85], [4.377, 3.445, 6.712], [8.325, 4.834, 6.492], [2.793, 5.748, 6.858], [3.972, 4.904, 6.079], [1.731, 2.239, 8.782], [9.006, 8.667, 5.471], [7.665, 9.96, 11.446], [1.302, 4.62, 13.424], [6.05, 4.673, 8.72], [6.348, 1.912, 12.932], [5.438, 9.182, 6.548], [8.047, 7.608, 6.268], [8.058, 1.578, 6.914], [3.191, 5.094, 10.473], [3.912, 7.627, 10.552], [2.16, 9.079, 7.681], [0.265, 2.458, 6.72], [9.608, 6.411, 8.503], [4.755, 3.789, 8.272], [6.76, 4.089, 10.064], [1.906, 0.4, 15.051], [0.157, 10.19, 11.133], [3.973, 8.956, 5.872], [7.703, 5.83, 11.932], [6.451, 1.424, 6.792], [6.886, 3.368, 12.501], [9.726, 5.932, 14.93], [10.213, 9.863, 7.351], [9.278, 5.781, 11.571], [0.142, 1.245, 10.636], [1.187, 9.284, 5.273], [5.515, 6.084, 9.294], [1.05, 9.979, 14.035], [9.506, 5.06, 7.604], [9.389, 6.035, 10.003], [0.348, 3.486, 12.712], [5.422, 9.258, 8.191], [1.712, 4.614, 7.33], [3.032, 2.526, 6.598], [6.487, 8.022, 6.142], [5.645, 2.652, 6.08], [3.92, 6.277, 9.643], [9.346, 2.083, 6.054], [3.34, 6.514, 8.171], [2.411, 8.58, 6.145], [6.914, 4.845, 7.339], [9.229, 9.652, 11.589], [8.411, 7.38, 7.877], [1.134, 10.131, 12.423], [1.58, 8.453, 14.326], [1.572, 1.966, 10.373], [0.404, 7.352, 8.274], [8.251, 6.157, 5.555], [1.647, 2.975, 7.352], [6.047, 0.08, 5.988], [4.062, 0.453, 11.605], [5.942, 1.275, 8.325], [6.621, 4.666, 11.603], [10.173, 9.781, 5.73], [5.958, 10.404, 9.181], [8.738, 3.546, 5.57], [4.982, 10.386, 10.428], [0.667, 8.96, 8.294], [4.05, 3.712, 14.0], [3.88, 9.717, 12.616], [1.933, 6.297, 15.667], [7.144, 7.69, 17.147], [2.123, 4.301, 21.241], [9.12, 4.295, 21.247], [0.371, 0.16, 20.95], [0.376, 6.885, 22.343], [2.163, 5.384, 17.414], [5.6, 4.023, 19.134], [7.374, 5.41, 20.962], [3.243, 4.677, 12.484], [7.374, 0.161, 20.956], [5.625, 5.741, 22.774], [0.355, 2.882, 20.758], [3.872, 1.632, 22.342], [5.3, 6.838, 19.157], [2.121, 0.492, 22.76], [7.696, 5.12, 18.112], [5.62, 2.929, 22.727], [2.092, 9.414, 19.074], [2.131, 8.185, 22.706], [3.89, 8.134, 20.754], [0.367, 1.633, 22.342], [0.038, 1.26, 17.147], [3.881, 6.887, 22.342], [6.244, 4.858, 15.883], [9.126, 8.182, 22.72], [5.047, 7.877, 14.411], [2.127, 5.745, 22.766], [2.114, 2.931, 22.708], [5.626, 9.546, 21.238], [0.469, 8.068, 18.657], [9.122, 0.487, 22.767], [3.875, 0.161, 20.948], [5.631, 8.183, 22.717], [7.312, 2.969, 18.531], [5.184, 3.313, 15.565], [5.626, 4.296, 21.25], [9.284, 3.543, 18.97], [1.81, -0.003, 17.054], [2.235, 6.878, 18.746], [3.955, 2.854, 18.578], [5.617, 0.486, 22.765], [7.865, 10.376, 16.117], [2.146, 4.027, 19.095], [7.37, 1.633, 22.349], [3.453, 9.226, 16.773], [9.122, 9.546, 21.24], [4.859, 1.686, 12.309], [9.129, 5.739, 22.771], [3.88, 2.882, 20.761], [8.321, 2.986, 16.516], [3.878, 5.409, 20.957], [3.358, 7.794, 15.396], [6.414, 1.939, 14.55], [4.087, 6.718, 16.937], [5.438, 9.572, 19.02], [9.113, 2.93, 22.725], [7.368, 2.88, 20.764], [2.124, 9.551, 21.234], [9.244, 9.166, 19.088], [0.372, 5.407, 20.956], [3.893, 8.14, 18.656], [9.98, 10.175, 14.421], [0.563, 2.684, 18.54], [7.736, 1.048, 18.54], [10.432, 6.309, 17.825], [0.561, 9.012, 16.953], [0.833, 6.561, 13.925], [3.01, 6.558, 13.164], [0.37, 8.132, 20.757], [7.378, 6.887, 22.349], [6.024, 6.11, 17.549], [7.38, 8.131, 20.759], [4.908, 7.806, 12.364], [10.212, 6.833, 12.323], [7.389, 9.572, 18.095], [9.208, 5.042, 16.697], [7.361, 0.774, 12.374], [2.407, 1.558, 18.28], [2.796, 1.042, 10.816], [6.783, 8.723, 11.97], [0.656, 3.96, 16.959], [3.645, 4.015, 16.948], [10.208, 2.465, 13.772], [5.234, 5.393, 12.073], [9.057, 1.287, 15.36], [5.474, 2.219, 17.373]]}, "run_times": ["melt and quench of 2 cells with the learned potential PET-MAD, 64 runs (158 atoms): 2,570 to 5,644 s each on 4 vCPUs (AMD EPYC, Intel Xeon).", "r²SCAN relaxation, 128 runs (158 atoms): 248 to 4,506 s each on 16 vCPUs (AMD EPYC, Intel Xeon).", "HSE06 single point, 4 runs (158 atoms): 393 to 903 s each on 16 vCPUs (AMD EPYC, Intel Xeon)."]}